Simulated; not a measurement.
{"material": "amorphous Co₆₁P₂₁Ta₁₈", "nominal_atomic_percent": {"Co": 61.0, "P": 21.0, "Ta": 18.0}, "how_its_cells_were_made": "The learned potential PET-OMat-S 1.0 cooled 4 melts of about 100 atoms (starting temperature 2000 to 2300 K) at 22 to 26 K/ps, with its pressure corrected to DFT's, to 45% of their starting temperature, and then to 300 K in a few ps. VASP, in r²SCAN at one k-point, with collinear spin from a ferromagnetic start, then relaxed each glass's atoms and volume at 0 K. So fast a quench leaves more disorder than a real glass has, and the composition may really crystallise or unmix.", "cell": "Number 2 of 4. One cell's values scatter about the glass's.", "atoms_in_the_cell": {"Co": 61, "P": 21, "Ta": 18}, "structure": {"method": "A learned potential's quench, relaxed in r²SCAN by VASP.", "cubic_cell_side_angstrom": 10.622, "positions_angstrom": {"Co": [[5.98, 4.52, 9.45], [9.3, 1.05, 2.4], [0.41, 4.72, 4.28], [6.91, 2.95, 5.29], [0.42, 1.32, 8.24], [3.68, 4.93, 9.09], [9.56, 9.81, 0.79], [5.33, 9.15, 4.02], [4.85, 9.4, 6.52], [7.1, 2.42, 9.08], [8.09, 7.7, 1.56], [8.38, 4.94, 1.54], [10.04, 5.78, 8.05], [4.14, 9.44, 8.89], [8.45, 4.38, 9.72], [5.91, 5.76, 1.71], [2.7, 5.57, 4.23], [1.6, 9.67, 1.08], [4.37, 4.32, 0.61], [8.48, 8.2, 4.03], [5.27, 8.21, 1.54], [9.79, 6.58, 2.89], [6.56, 3.21, 0.74], [1.8, 8.69, 9.53], [5.66, 1.04, 6.28], [3.15, 4.5, 6.65], [9.67, 10.59, 4.77], [3.09, 1.84, 6.18], [9.2, 6.79, 10.19], [5.25, 5.89, 7.44], [6.31, 0.32, 8.73], [5.1, 4.74, 5.16], [10.35, 1.8, 0.07], [7.19, 5.54, 3.9], [2.62, 0.61, 10.01], [7.57, 9.13, 7.61], [7.63, 3.02, 3.0], [7.6, 0.82, 0.39], [7.15, 10.03, 5.26], [2.58, 7.74, 2.42], [0.27, 7.71, 0.95], [0.22, 3.81, 9.24], [8.87, 0.14, 9.15], [1.26, 6.22, 6.21], [2.4, 3.66, 2.67], [8.49, 3.88, 7.18], [1.15, 2.41, 4.35], [1.69, 0.04, 4.72], [5.79, 1.02, 3.79], [3.11, 6.65, 0.24], [1.04, 6.27, 9.81], [4.7, 2.33, 9.73], [3.59, 1.99, 1.22], [5.25, 6.83, 9.81], [4.7, 6.79, 3.66], [9.46, 2.66, 4.81], [5.21, 10.44, 0.26], [3.35, 1.65, 3.65], [0.53, 8.65, 5.92], [10.52, 3.5, 2.12], [1.27, 5.67, 1.9]], "P": [[3.96, 6.45, 5.79], [3.56, 5.66, 2.15], [6.62, 7.52, 3.12], [1.65, 5.09, 8.14], [7.93, 1.18, 4.18], [3.55, 8.85, 0.27], [4.04, 0.13, 5.01], [8.94, 8.9, 6.04], [0.43, 10.37, 9.81], [0.94, 6.91, 4.11], [10.3, 5.09, 0.45], [4.28, 0.84, 8.01], [9.05, 4.54, 3.64], [5.69, 8.1, 8.09], [0.38, 1.13, 6.08], [7.04, 5.04, 6.09], [9.26, 2.47, 8.7], [3.18, 3.48, 4.78], [7.19, 6.2, 0.06], [5.69, 1.38, 1.64], [8.65, 2.7, 1.07]], "Ta": [[3.67, 10.14, 2.47], [9.36, 6.31, 5.72], [5.13, 3.55, 3.04], [0.27, 9.15, 3.09], [5.38, 3.25, 7.34], [8.2, 1.14, 6.83], [1.93, 3.73, 0.3], [7.26, 8.92, 10.12], [10.09, 8.32, 8.39], [7.28, 9.98, 2.38], [0.32, 3.7, 6.54], [2.88, 8.42, 4.92], [2.52, 2.61, 8.41], [2.98, 7.27, 7.91], [7.63, 6.35, 8.19], [1.29, 1.25, 2.05], [2.06, 10.12, 7.39], [6.47, 7.52, 5.69]]}}, "density": {"method": "The volume that VASP's r²SCAN gave after the learned potential's quench.", "known_error": "Against 31 measured amorphous metals it was 3% high on average, and its root-mean-square error in a change was 9%.", "g_per_cm3": 10.4}}